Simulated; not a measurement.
{"formula": "Sr2Pd3CuZn4", "space_group": "P-4m2", "property": "electric field gradients and quadrupole couplings", "method": {"name": "r²SCAN", "program": "our DFT code", "known_error": "In our tests on 74 crystals, 83 quadrupole couplings of various elements lay typically 10% from the measured ones, and within 25% four times in five, though small ones can be far off."}, "notes": ["The gradients are for atoms at rest. Vzz is the tensor's principal value of largest size. A coupling is the size of eQVzz/h, for the isotope's tabulated quadrupole moment Q (Stone, IAEA, INDC(NDS)-0833, 2021). A site's number counts its element's sites in the structure's order."], "caution": "Some of these results are doubtful; see the notes after them.", "structure": {"cell": {"a": 4.381, "c": 10.168}, "sites": [["Sr", "2g", 0, 0.5, 0.2456], ["Pd", "1a", 0, 0, 0], ["Pd", "2g", 0, 0.5, 0.628], ["Cu", "1b", 0.5, 0.5, 0], ["Zn", "1c", 0.5, 0.5, 0.5], ["Zn", "1d", 0, 0, 0.5], ["Zn", "2g", 0, 0.5, 0.8785]], "relaxed_in": "r²SCAN", "starting_structure": "a calculated one from the Alexandria database"}, "values": {"sites": {"Sr": {"Vzz_1e21_V_per_m2": 0.65, "asymmetry": 0.78, "isotope": "87Sr", "quadrupole_coupling_size_MHz": 4.77, "highest_NQR_line_MHz": 0.754}, "Pd1": {"Vzz_1e21_V_per_m2": 5.67, "asymmetry": 0.0, "isotope": "105Pd", "quadrupole_coupling_size_MHz": 90.5, "highest_NQR_line_MHz": 27.1}, "Pd2": {"Vzz_1e21_V_per_m2": -4.69, "asymmetry": 0.13, "isotope": "105Pd", "quadrupole_coupling_size_MHz": 74.8, "highest_NQR_line_MHz": 22.4}, "Cu": {"Vzz_1e21_V_per_m2": 3.95, "asymmetry": 0.0, "Vzz_axis": "along c", "isotope": "63Cu", "quadrupole_coupling_size_MHz": 21.0, "highest_NQR_line_MHz": 10.5}, "Zn1": {"Vzz_1e21_V_per_m2": 2.16, "asymmetry": 0.0, "isotope": "67Zn", "quadrupole_coupling_size_MHz": 6.38, "highest_NQR_line_MHz": 1.92}, "Zn2": {"Vzz_1e21_V_per_m2": 2.43, "asymmetry": 0.0, "isotope": "67Zn", "quadrupole_coupling_size_MHz": 7.15, "highest_NQR_line_MHz": 2.15}, "Zn3": {"Vzz_1e21_V_per_m2": 3.23, "asymmetry": 0.92, "isotope": "67Zn", "quadrupole_coupling_size_MHz": 9.53, "highest_NQR_line_MHz": 2.55}}}, "ground_state": {"method": "r²SCAN", "program": "our DFT code", "energy_above_hull_meV_per_atom": 38, "magnetic_order": "none"}, "notes_on_the_results": {"notes": ["By Löwdin's projections, Cu's d orbitals hold 9.82 electrons, and dxy + dx²−y² − (dxz + dyz)/2 − dz² is −0.01, with z along the axis of Vzz. These counts move charge from anions to cations, so they compare only between sites with like neighbours, and to about 0.03 electron. A positive imbalance makes Vzz more positive, but uneven p orbitals, which aren't counted, often outweigh it.", "The gradient at Pd1 and Pd2 is what is left of large parts that cancel. In our repeats of gradients over 0.3 × 10²¹ V/m² that passed our other checks, our DFT code's and VASP's sizes differed by over a quarter at 3 of 36 sites of Pd and 12 of 55 of Pt.", "At Sr, Pd1, Pd2, Zn1, Zn2 and Zn3, a coarser mesh of k-points may change the gradient by up to a quarter, or by 0.04 × 10²¹ V/m² where it is small.", "Where the asymmetry is near 1, Vzz's sign and axis say little."]}, "run_times": {"this_property": ["Our DFT code, r²SCAN single point with electric field gradients (10 atoms, 2,028 k-points): 35 s on 16 vCPUs (AMD EPYC).", "Our DFT code, r²SCAN single point with electric field gradients (10 atoms, 968 k-points): 77 s on 4 vCPUs (AMD EPYC).", "Our DFT code, r²SCAN single point (10 atoms, 432 k-points): 58 s on 4 vCPUs (AMD EPYC).", "Together these used 18 vCPU-minutes."]}}